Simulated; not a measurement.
{"formula": "BaSrAuAs", "space_group": "F-43m", "property": "spin–orbit splittings at the band edges", "method": {"name": "r²SCAN with spin–orbit coupling", "program": "dft", "known_error": "In our tests on 11 semiconductors with no atom heavier than tellurium, r²SCAN's split-off energies were typically 5% under the measured ones (in Carrier and Wei, arXiv:cond-mat/0403409), while its gaps are usually too narrow, and its spin splittings have had only one test against measurement (Sakano et al., arXiv:1205.3005)."}, "notes": ["The bands, and so the gap, were made self-consistent with spin–orbit coupling, with no atom moved.", "Coordinates of k are in the reciprocal axes of the conventional cell."], "caution": "The crystal's structure or ground state is in some doubt; see the notes after the results.", "structure": {"cell": {"a": 7.752}, "sites": [["Ba", "4a", 0, 0, 0], ["Sr", "4b", 0.5, 0.5, 0.5], ["Au", "4c", 0.25, 0.25, 0.25], ["As", "4d", 0.75, 0.75, 0.75]], "relaxed_in": "r²SCAN+rVV10", "starting_structure": "a calculated one from the Alexandria database"}, "values": {"r²SCAN_gap_without_the_coupling_eV": 0.78, "r²SCAN_gap_with_the_coupling_eV": 0.73, "valence_top_at": "L", "conduction_bottom_at": "near k = (0.44, 0.01, 0.01)", "valence_spin_splitting_meV": 0, "valence_spin_splitting_coefficient_α_eV_Å": 0.16, "conduction_spin_splitting_meV": 1}, "ground_state": {"method": "r²SCAN+rVV10", "program": "dft", "energy_above_hull_meV_per_atom": 44, "magnetic_order": "none"}, "notes_on_the_results": {"notes": ["Without the coupling, neither edge is a threefold level that lies clear of the other bands, so no split-off energy is given.", "Spins at the valence edge: the band's two branches lie within 1 meV of each other. Near L they part by 2αk, with a linear coefficient α of 0.16 eV Å across [1 1 1] and next to nothing along it. The spins circle round the point at right angles to k, in Rashba's pattern. Their component along any one axis makes up at most 50% of their squared length, with each direction of k weighted by its splitting squared. The points that are equivalent to it, or nearly, have other axes, and over them all the share is 33%. Rashba's pattern makes up 100% of the spins' squared length, with the same weights.", "Spins at the conduction edge: the band's two branches lie within 1 meV of each other. The edge is a valley away from the k-points at which time reversal makes them meet, so it has no linear coefficient. Of such points the band comes nearest to the edge at L, 316 meV higher, near which its branches part by 2αk, with α of 0.64 eV Å across [1 1 1] and next to nothing along it.", "The remaining notes are on the crystal's structure and ground state.", "At its size, the gap in r²SCAN+rVV10 is typically 20 to 40% too narrow, by our tests, and can be under half the real one."]}, "run_times": {"this_property": ["r²SCAN single point, 2 runs (4 atoms): 5 s (5×5×5 k-mesh) and 5 s (7×7×7 k-mesh) on 4 vCPUs (AMD EPYC).", "r²SCAN single point with band energies, 4 runs (4 atoms, 6×6×6 k-mesh): from 7 s (bands at 31 k-points) to 9 s (bands at 35 k-points) on 4 vCPUs (AMD EPYC), summing to 33 s.", "r²SCAN+SOC single point with band energies (4 atoms, 5×5×5 k-mesh, with a search for the band edges over many further k-points): 14 s on 16 vCPUs (AMD EPYC).", "Together these used 6.6 vCPU-minutes."]}}